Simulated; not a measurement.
{"formula": "AgZn3GaS5", "space_group": "P1", "property": "point defect", "of": {"defect": "Sr on Ag's site", "site": ["Ag", "1a", 0, 0, 0]}, "method": {"name": "HSE06 supercell at one k-point, with the atoms held where r²SCAN left them after a search in PBEsol, and corrected for its size", "program": "VASP 6.6.1, with our DFT code for the band gap and the permittivities, and pydefect 0.10.1 for the correction", "known_error": "Twenty donors' levels were 0.13 eV from measured ones on average, but the eight deeper than 0.1 eV were 0.3 off and the worst 1.2."}, "notes": ["Only the nearest neighbours are listed, so longer bonds may be left out.", "The remaining notes are on the crystal's structure and ground state.", "r²SCAN puts Cu's and Ag's filled d levels too high, so such a compound's gap is typically 0.6 to 1.1 eV too narrow, and can close."], "caution": "Some of these results are doubtful; see the notes after them.", "structure": {"cell": {"a": 6.339, "b": 6.667, "c": 10.193, "alpha": 70.97, "beta": 90, "gamma": 89.96}, "sites": [["Ag", "1a", 0, 0, 0], ["Ag", "1a", 0.4981, 0.1329, 0.4015], ["Zn", "1a", 0.0056, 0.7866, 0.407], ["Zn", "1a", 0.0064, 0.4077, 0.1982], ["Zn", "1a", 0.497, 0.3434, 0.9973], ["Zn", "1a", 0.5087, 0.9243, 0.8072], ["Zn", "1a", 0.512, 0.5241, 0.6027], ["Zn", "1a", 1.0029, 0.596, 0.8029], ["Ga", "1a", 0.0052, 0.1915, 0.6002], ["Ga", "1a", 0.5057, 0.7268, 0.2027], ["S", "1a", 0.1007, 0.1283, 0.4016], ["S", "1a", 0.1356, 0.5154, 0.6051], ["S", "1a", 0.1349, 0.3567, 1.0011], ["S", "1a", 0.1393, 0.9303, 0.784], ["S", "1a", 0.1457, 0.7206, 0.2161], ["S", "1a", 0.6025, 0.9985, 0.0085], ["S", "1a", 0.6338, 0.6, 0.7976], ["S", "1a", 0.6369, 0.7737, 0.4], ["S", "1a", 0.6377, 0.4181, 0.1877], ["S", "1a", 0.6456, 0.1926, 0.6179]], "relaxed_in": "r²SCAN", "starting_structure": "a calculated one from the Materials Project"}, "values": {"host_band_gap_eV": 2.85, "stable_charges": [1, 0, -1], "transition_levels": [{"charges": "+1/0", "above_valence_band_eV": 2.82, "below_conduction_band_eV": 0.04, "kind": "shallow donor"}, {"charges": "0/-1", "above_valence_band_eV": 2.85, "below_conduction_band_eV": 0.01}]}, "ground_state": {"method": "r²SCAN", "program": "our DFT code", "energy_above_hull_meV_per_atom": 13, "magnetic_order": "none"}, "notes_on_the_results": {"notes": ["Charges from +1 to −1 were calculated, in a supercell of 80 atoms whose images lie 12.0 Å apart. There, at one mean-value k-point, away from Γ, VASP relaxed ten defect structures with PBEsol, and then, with r²SCAN, the best at each charge that the defect held. A relaxation stops, often at its first step in the second functional, once it is predicted to gain under 4 meV more in the first or 8 meV in the second, and that gain is counted. One that runs out of steps may have up to 50 meV left. The size correction (after Kumagai and Oba) uses a static permittivity of 8.5 to 8.9 by axis. Of two sites it is on the one that is lowest at a charge of +1, by 0.13 eV in PBEsol. Its other charges were started only there, and on another site its levels may differ.", "VASP then ran HSE06 on two of the defect's structures and on the perfect cell, with the atoms held. Those are the states that were stable in r²SCAN or might become so, and the hybrid hasn't tested any other charge. The valence-band top is the perfect cell's highest level, moved by r²SCAN's step from its k-point to the true top, and the gap of 2.9 eV is HSE06's by our DFT code.", "As the Fermi level rises through the gap, the defect's charge goes from +1 to 0, then −1. (+1/0) is shallow: no deeper state of its electron was found, and a hydrogen-like model with a calculated band mass of 0.2 free-electron masses binds it by roughly 0.037 eV. (0/−1) lies 2.85 eV above the valence-band top and 0.01 eV below the conduction-band bottom.", "Counting from the valence-band top, the study from r²SCAN's energies, in the same gap, has (+1/−1) at 2.74 eV.", "At a charge of +1, it has 5 S at 2.76 to 3.29 Å, where Ag had 4 S at 2.52 to 2.55 Å, and lies 0.3 Å off the site. At a charge of −1, it has 6 S at 2.77 to 3.19 Å, where Ag had 4 S at 2.52 to 2.55 Å, and lies 0.5 Å off the site, and one S atom has moved 1.3 Å towards the defect's site.", "At a charge of −1 the extra electrons spread widely from each of the search's usual starting structures that settled in PBEsol, whose conduction band lies too low. So three distorted starting structures were relaxed again at a k-point where that band lies 0.37 eV higher. The lowest structure that kept those electrons localised was relaxed in r²SCAN at the usual k-point, and kept them there too.", "A shallow level's depth isn't the hybrid's own, since the model takes its mass and permittivity from the study in r²SCAN. The level (0/−1) lies so near the conduction-band bottom that the charge −1 may not be stable. HSE06 often makes so wide a gap too narrow, by a few tenths of an eV or, in the widest, by over 2 eV, so levels may lie further from one edge or both than is given, and one just inside the true gap may be missed."]}, "run_times": {"this_property": ["Our DFT code, r²SCAN single point (20 atoms, 24 k-points): 15 s on 4 vCPUs (AMD EPYC 9R45).", "Our DFT code, HSE06 single point (20 atoms, 24 k-points): 3.4 min on 16 vCPUs (AMD EPYC).", "Our DFT code, r²SCAN single point with band energies (20 atoms, 75 k-points, bands at 4 k-points): 51 s on 4 vCPUs (AMD EPYC 9R45).", "Our DFT code, r²SCAN DFPT Γ-point phonons, permittivity and Born charges with their ground state (20 atoms, 36 k-points, further k-points of its own for the field's response): 3.8 min on 16 vCPUs (AMD EPYC).", "pydefect, finite-size charge corrections, 15 runs: 2 to 4 s each on 4 vCPUs, summing to 36 s.", "Its runs, timed or not, include those on the perfect crystal, and the semilocal search for the defect's structures."]}}